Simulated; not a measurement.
{"formula": "CaCu2Al2", "space_group": "I4/mmm", "property": "Bader charges", "method": {"name": "r²SCAN, with Bader's analysis of the density", "program": "our DFT code", "known_error": "In our tests on over 100 crystals, our DFT code's and VASP's mean charges of an element differed by 0.01 e in the median, and by about 0.3 e at most, in perchlorates, where our DFT code's match a calculation with all the electrons."}, "notes": ["A Bader charge is not an oxidation state: in a salt it's usually smaller, and in an alloy it also counts how the atoms share the space.", "Our own script averages the atoms' charges, and gives any maximum of the density on a bond between two like atoms of a non-metal or metalloid to those atoms.", "Electrons between the atoms, as in an electride, count as an atom's unless the density has a maximum there."], "structure": {"cell": {"a": 4.316, "c": 9.797}, "sites": [["Ca", "2a", 0, 0, 0], ["Cu", "4d", 0, 0.5, 0.25], ["Al", "4e", 0, 0, 0.3641]], "relaxed_in": "r²SCAN", "starting_structure": "a calculated one from the Alexandria database"}, "values": {"mean_charges_e": {"Ca": 1.41, "Cu": -1.43, "Al": 0.72}, "mean_basin_volumes_Å3": {"Ca": 14.2, "Cu": 23.1, "Al": 15.4}}, "ground_state": {"method": "r²SCAN", "program": "our DFT code", "energy_above_hull_meV_per_atom": 109, "magnetic_order": "none"}, "notes_on_the_results": {"notes": ["The remaining notes are on the crystal's structure and ground state.", "Another structure of this formula, one from Alexandria in space group I4/mmm too but with its atoms arranged differently, lies 64 meV per atom below the crystal."]}, "run_times": {"this_property": ["Our DFT code, r²SCAN single point with Bader charges (5 atoms, 972 k-points): 7 s on 4 vCPUs (AMD EPYC)."]}}